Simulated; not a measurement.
{"formula": "Ba3NiSb2O9", "space_group": "P6_3/mmc", "property": "Raman spectrum", "method": {"name": "harmonic modes at Γ, from force constants by displacements in r²SCAN+U", "program": "The DFT code, with our own scripts for the modes and their symmetries", "known_error": "In our tests on 11 magnets with a gap, ten of them with a U, half of 62 measured Raman lines were met within 1.2%, and nine in ten within 3.8%."}, "notes": ["Only a few kinds of bond are examined in naming a mode's motion, so it may also stretch others.", "At third order the DFT code takes a magnet only in a GGA without a U, whose gap is usually far too narrow, and the response may then be several times too large.", "The magnetic order has less symmetry than the atoms, and the modes are averaged over its domains, so any splitting that it causes is left out.", "Scattering by magnons is left out.", "The values leave out spin–orbit coupling.", "The remaining notes are on the crystal's structure and ground state.", "In our tests on oxides of divalent Mn or Ni, the gap in r²SCAN with a U was mostly too narrow, by up to 1.8 eV.", "r²SCAN+U can choose the wrong magnetic order, or give one to a crystal that really has none."], "caution": "The crystal's structure or ground state is in some doubt; see the notes after the results.", "values": {"lines_allowed_by_symmetry": 19, "strongest_line_cm-1": null, "strongest_line_percent_of_area": null, "strongest_line_efficiency_1e-9_per_cm_per_sr": null, "total_efficiency_1e-9_per_cm_per_sr": null, "lines": [{"frequency_cm-1": 48, "symmetry": "E1g", "kinetic_energy_and_motion": "O 59%, Sb 21%, Ba 20%"}, {"frequency_cm-1": 53, "symmetry": "E2g", "kinetic_energy_and_motion": "Ba 55%, Sb 27%, O 19%"}, {"frequency_cm-1": 94, "symmetry": "A1g", "kinetic_energy_and_motion": "Ba 98%"}, {"frequency_cm-1": 106, "symmetry": "E1g", "kinetic_energy_and_motion": "Ba 77%, O 22%"}, {"frequency_cm-1": 110, "symmetry": "E2g", "kinetic_energy_and_motion": "Ba 98%"}, {"frequency_cm-1": 121, "symmetry": "E2g", "kinetic_energy_and_motion": "O 51%, Ba 37%"}, {"frequency_cm-1": 167, "symmetry": "E2g", "kinetic_energy_and_motion": "O 66%, Sb 25%"}, {"frequency_cm-1": 206, "symmetry": "E1g", "kinetic_energy_and_motion": "Sb 67%, O 30%"}, {"frequency_cm-1": 282, "symmetry": "A1g", "kinetic_energy_and_motion": "Sb 66%, O 33%"}, {"frequency_cm-1": 304, "symmetry": "E1g", "kinetic_energy_and_motion": "O 99%"}, {"frequency_cm-1": 311, "symmetry": "E2g", "kinetic_energy_and_motion": "O 96%"}, {"frequency_cm-1": 381, "symmetry": "A1g", "kinetic_energy_and_motion": "O 73%, Sb 25%"}, {"frequency_cm-1": 386, "symmetry": "E2g", "kinetic_energy_and_motion": "O 79%, Sb 21%"}, {"frequency_cm-1": 416, "symmetry": "E1g", "kinetic_energy_and_motion": "O 99%; stretches Sb–O"}, {"frequency_cm-1": 491, "symmetry": "E2g", "kinetic_energy_and_motion": "O 96%; stretches Sb–O"}, {"frequency_cm-1": 615, "symmetry": "A1g", "kinetic_energy_and_motion": "O 98%; stretches Sb–O"}, {"frequency_cm-1": 634, "symmetry": "E2g", "kinetic_energy_and_motion": "O 91%; stretches Sb–O"}, {"frequency_cm-1": 636, "symmetry": "E1g", "kinetic_energy_and_motion": "O 91%; stretches Sb–O"}, {"frequency_cm-1": 761, "symmetry": "A1g", "kinetic_energy_and_motion": "O 94%; stretches Sb–O"}], "optical_modes_by_where_symmetry_allows_them": {"Raman": "5A1g + 6E1g + 8E2g", "infrared": "6A2u + 8E1u", "neither Raman nor infrared": "A1u + 2A2g + 6B1g + 2B1u + B2g + 6B2u + 7E2u"}}, "structure": {"cell": {"a": 5.85, "c": 14.449}, "sites": [["Ba", "2b", 0, 0, 0.25], ["Ba", "4f", "1/3", "2/3", 0.0876], ["Ni", "2a", 0, 0, 0], ["Sb", "4f", "1/3", "2/3", 0.6513], ["O", "6h", 0.5183, 0.0366, 0.25], ["O", "12k", 0.1689, 0.3378, 0.5838]], "relaxed_in": "r²SCAN+U (U = 2.4 eV on Ni)", "starting_structure": "a calculated one from the Materials Project"}, "ground_state": {"method": "r²SCAN+U", "program": "dft", "energy_above_hull_meV_per_atom": 0, "magnetic_order": "antiferromagnetic"}, "notes_on_the_results": {"notes": ["The run for the Raman lines' strengths gave no result.", "A separate calculation of its harmonic spectrum, by frozen waves, found no imaginary mode at its own wavevectors.", "The remaining notes are on the crystal's structure and ground state.", "A non-collinear magnetic order, of which none was calculated, is likely to be lower."]}, "run_times": {"this_property": ["r²SCAN+U finite-difference Γ-point phonons with their ground state (60 atoms, 12 k-points, spin-polarised): 87 min on 16 vCPUs (AMD EPYC).", "PBEsol single point (60 atoms, 12 k-points, spin-polarised): 15 s on 16 vCPUs (AMD EPYC).", "PBEsol DFPT Raman tensors and χ⁽²⁾ with their ground state, stopped by an error (60 atoms, 24 k-points, spin-polarised): 48 min on 16 vCPUs (AMD EPYC).", "Together these used 36 vCPU-hours."]}}